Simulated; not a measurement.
{"formula": "Sc6Ga2O", "space_group": "Fm-3m", "property": "surface energy and work function", "of": {"face": "(1 1 0)", "termination": "half a plane of Sc, with Sc2Ga2O at 1.55 Å beneath it as cut"}, "method": {"name": "r²SCAN on a slab", "program": "dft", "known_error": "In our r²SCAN tests on four faces of Fe and Ni, work functions were 0.25 to 1.0 eV too low, and Fe's mean surface energy matched measurement; other magnets' are untested."}, "notes": ["The slab was started in the crystal's magnetic order, and no other was tried at the face.", "The surface stress is rough: in our test on one face of a metal, it went from 0.8 to 1.9 N/m with the mesh and the thickness.", "The cut leaves half of one plane on each side, and a face that ends in a whole plane can have very different values.", "The cut breaks 29.5 Sc–Sc (3.07 to 3.12 Å), 22.2 Sc–Ga (3.09 Å) and 3.7 Sc–O (2.20 Å) bonds per nm², for the two new faces together.", "The slab is bare and stoichiometric. A learned potential (PET-OMat) chose its cut and starting positions, from which r²SCAN relaxed it. A reconstruction may have been missed, and no other thickness was tried.", "The remaining notes are on the crystal's structure and ground state.", "r²SCAN can give a metal moments that are too large, or that the real one lacks, and can choose the wrong order."], "values": {"surface_energy_J_per_m2": 1.29, "work_function_eV": 2.84, "tensile_surface_stress_averaged_over_directions_N_per_m": 1.6, "outer_atoms_move_out_from_slab_middle_A": {"Sc": -0.33}}, "structure": {"cell": {"a": 8.753}, "sites": [["Sc", "24e", 0.2517, 0, 0], ["Ga", "8c", 0.25, 0.25, 0.25], ["O", "4a", 0, 0, 0]], "relaxed_in": "r²SCAN", "starting_structure": "a calculated one from the Alexandria database", "slab": {"atoms": 36, "thickness_A": 12.4, "surface_cell": {"a": 6.19, "b": 8.75, "gamma": 90.0}}}, "ground_state": {"method": "r²SCAN", "program": "dft", "energy_above_hull_meV_per_atom": 47, "magnetic_order": "ferromagnetic"}, "run_times": {"this_property": ["The learned potential PET-OMat, first guess at the structure, which DFT may not use (9 atoms): 11 s on 4 vCPUs (Intel Xeon).", "The learned potential PET-OMat, screening and relaxations of candidate slabs, 3 runs (at most 96 atoms): from 29 s (1 face) to 78 s (7 faces) on 16 vCPUs (AMD EPYC), summing to 2.3 min.", "r²SCAN relaxation in a fixed cell, 4 runs (spin-polarised, cell with vacuum): from 2.1 min (27 atoms, 36 k-points, 5 steps) to 4.4 min (54 atoms, 24 k-points, 6 steps) on 16 vCPUs (Intel Xeon), summing to 11 min.", "r²SCAN single point, 4 runs (spin-polarised, cell with vacuum): from 40 s to 4.9 min (both of those: 27 atoms, 81 k-points) on 16 vCPUs, summing to 13 min.", "r²SCAN single point (9 atoms, 1,323 k-points, spin-polarised): 5.5 min on 4 vCPUs (Intel Xeon Platinum 8488C).", "r²SCAN single point, 2 runs (9 atoms, spin-polarised): 69 s (1,053 k-points) and 83 s (1,215 k-points) on 4 vCPUs.", "r²SCAN single point (18 atoms, 702 k-points, spin-polarised): 89 s on 16 vCPUs (AMD EPYC).", "Together these used 8.1 vCPU-hours.", "These runs were for 4 cuts of its faces together."]}}